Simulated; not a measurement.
{"formula": "LiVO(PO4)·2H2O", "space_group": "Cmce", "property": "band gap and magnetic moments under pressure", "method": {"name": "r²SCAN+U (U = 1 eV on V), from cells of slightly less and more volume with the shape and atoms relaxed, at 0 K", "program": "dft", "known_error": "In our tests of r²SCAN on nine mostly stiff crystals without moments, the gap's dE/d ln V was on average 1.0 eV from the measured one and its dE/dP 7 meV per GPa, though a soft crystal's error per GPa can be many times that, and those tests say nothing of a magnet's slopes."}, "notes": ["The remaining notes are on the crystal's structure and ground state.", "r²SCAN+U can choose the wrong magnetic order, or give one to a crystal that really has none.", "A U can give moments to a compound with one d electron that really has none, as it does the metal SrVO₃, and VO₂, whose ions really pair."], "caution": "Some of these results are doubtful; see the notes after them.", "values": {"gap_slope_with_pressure_meV_per_GPa": 5.2, "gap_slope_with_log_volume_eV": -0.34, "least_direct_gap_slope_with_log_volume_eV": -0.36, "log_moment_slope_with_log_volume": 0.1, "hydrostatic_bulk_modulus_GPa": 65.2}, "structure": {"cell": {"a": 8.984, "b": 8.997, "c": 12.684}, "sites": [["Li", "8f", 0, 0.1211, 0.0662], ["V", "8f", 0, 0.1206, 0.7092], ["H", "16g", 0.0835, 0.1472, 0.4632], ["H", "16g", 0.2278, 0.0177, 0.939], ["P", "8e", 0.25, 0.1262, 0.25], ["O", "8d", 0.1638, 0, 0], ["O", "8f", 0, 0.1056, 0.8337], ["O", "8f", 0, 0.1675, 0.5096], ["O", "16g", 0.1485, 0.2202, 0.1794], ["O", "16g", 0.1574, 0.0293, 0.327]], "relaxed_in": "r²SCAN+U (U = 1 eV on V)", "starting_structure": "a measured one from the Crystallography Open Database"}, "ground_state": {"method": "r²SCAN+U", "program": "dft", "energy_above_hull_meV_per_atom": 16, "band_gap_eV": 2.21, "magnetic_order": "ferromagnetic", "kind_of_order_is_decided_in_this_method": false}, "notes_on_the_results": {"notes": ["With 2% less and more volume (steps of 0.02 in ln V), and the shape and atoms relaxed, in the same magnetic order, the pressure changes by +1.38 and −1.23 GPa, which is a bulk modulus of 65.2 GPa. Each 1% of volume changes a by 0.14%, b by 0.15% and c by 0.71%.", "The r²SCAN+U gap changes by +7 meV when squeezed and by −6 meV when stretched, so dE/d ln V is −0.34 eV and dE/dP is 5.2 meV per GPa.", "The least direct gap changes by +7 meV when squeezed and by −7 meV when stretched, so its dE/d ln V is −0.36 eV and its dE/dP is 5.5 meV per GPa.", "The integral of the spin density's size, which is 0.10 μB per atom, changes by −0.21% when squeezed and by +0.20% when stretched, so d ln m/d ln V is 0.10. The net moment doesn't change.", "Its elastic constants didn't settle whether the structure is mechanically stable, and these results are for it with its symmetry kept.", "A slope of under 1 eV in the volume is within the method's error, so even its sign is unsure.", "The remaining notes are on the crystal's structure and ground state.", "The magnetic order is undecided, since the lowest states are too close to rank with confidence.", "The gap depends on the order: in r²SCAN+U and on the same k-points, another state, with opposed spins and no net moment, has a gap that is 0.28 eV wider."]}, "run_times": {"this_property": ["r²SCAN+U relaxation in a fixed cell, 6 runs (56 atoms, 72 k-points, spin-polarised): from 31 s (2 steps) to 1.8 min (5 steps) on 16 vCPUs (AMD EPYC), summing to 8.4 min.", "r²SCAN+U single point with band energies, 3 runs (56 atoms, 72 k-points, bands at 22 k-points, spin-polarised): 28 to 48 s each on 16 vCPUs (AMD EPYC), summing to 1.9 min.", "Together these used 2.7 vCPU-hours."]}}